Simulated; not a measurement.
{"formula": "CaCuAuP", "space_group": "P4/nmm", "property": "optical response and colour of a metal", "method": {"name": "r²SCAN", "program": "dft", "known_error": "In our tests on 21 metals, its reflectance near 633 nm missed the measured one by 4 percentage points in the median, but by 19 to 28 in copper, TiN and AuAl₂, and in an earlier test by 38 in VN."}, "notes": ["The spectrum is that of independent particles, without local fields or spin–orbit coupling. The free electrons' damping isn't calculated, but taken as 0.1 eV. The transitions between bands are smeared by 0.1 eV, and their lifetimes, which would smooth peaks and dips, are left out.", "A reflectance is a flat surface's at normal incidence, and the colour is that of its mirror reflection in daylight. They and ε are means over polarisations. The film is free-standing and has that mean ε, and the sunlight is AM1.5G. The sphere is far smaller than the wavelength, and a value for a range is a mean over photon energy.", "r²SCAN puts the filled d bands of Cu and Au too high, so any transitions from them begin too low, in a true metal by some tenths of an eV.", "The lowest plasmon is taken as the first energy at which ε₁ rises through zero with an ε₂ under 2, or under 5 if that zero is sharp. The strongest peak of energy loss can lie far higher. Over 8 eV ε₁ often grazes zero, so the plasmon can be many eV wide, and another zero could have counted. Its energy hasn't been tested against measurement."], "structure": {"origin_choice": 2, "cell": {"a": 3.841, "c": 10.163}, "sites": [["Ca", "2c", 0.25, 0.25, 0.2482], ["Cu", "2a", 0.75, 0.25, 0], ["Au", "2b", 0.75, 0.25, 0.5], ["P", "2c", 0.25, 0.25, 0.8631]], "relaxed_in": "r²SCAN", "starting_structure": "a calculated one from the Alexandria database"}, "values": {"unscreened_plasma_energy_of_free_electrons_eV": 4.6, "least_unscreened_plasma_energy_over_polarisations_eV": 1.46, "polarisation_of_plasmon_and_onset": "across c", "lowest_plasmon_eV": 13.17, "interband_onset_eV": null, "reflectance_percent": {"450 nm": 35, "550 nm": 42, "633 nm": 42, "650 nm": 44}, "permittivity_at_633_nm": {"ε1": 0.18, "ε2": 8.9}, "interband_ε2": {"0.5 eV": 27, "0.75 eV": 24, "1 eV": 15, "1.25 eV": 9.1, "1.5 eV": 12, "2 eV": 8.6, "3 eV": 8.0, "5 eV": 6.2}, "colour_CIELAB": {"L*": 70, "a*": -1, "b*": 6, "C*": 6}, "sunlight_absorbed_by_an_opaque_piece_percent": 47, "daylight_through_a_10_nm_film_percent": 43, "width_of_hyperbolic_range_eV": 0.43, "absorption_of_a_small_sphere_in_water_um2_per_um3": {"400 to 700 nm": 24, "700 to 1350 nm": 8.0}, "mean_interband_ε2_from_800_to_2500_nm": 16}, "ground_state": {"method": "r²SCAN", "program": "dft", "energy_above_hull_meV_per_atom": 71, "magnetic_order": "none"}, "notes_on_the_results": {"notes": ["The free electrons' plasma energy is 4.60 eV (5.5 across c and 1.5 along c). The plasmon is given for light polarised across c, where the crystal conducts best. That polarisation's ε₁ first rises through zero at 2.42 eV, but with an ε₂ of 6.7 that is too damped to count as a plasmon. The lowest zero that is sharp, or has little loss, is the plasmon at 13.17 eV. By axis, the lowest plasmons are: none under 8 eV (a zero at 2.42 eV is too damped) across c and 7.40 eV (a zero at 0.51 eV is too damped) along c.", "For light polarised across c, the ε₂ of the transitions between bands is already over 1 at 0.3 eV, the lowest energy that is looked at, so no onset is given. A clear window, in which it stays under 1 just above the plasmon, is looked for only where the plasmon lies under 5 eV.", "At 633 nm, by axis, ε is −1.6 + 7.8i across c and 3.7 + 11i along c. Depending on the polarisation, it reflects 43% across c and 39% along c, a contrast of 4 points.", "The absorption of a small sphere of it in water has no strong, clear peak between 0.5 and 5 eV, but rises to 58 μm² per μm³ by 5 eV. The sphere's plasmon needs ε₁ near −3.5 and a small ε₂.", "From 0.94 eV to 1.37 eV the crystal is hyperbolic: ε₁ is negative for one polarisation and positive for another, and in both larger in size than ε₂. The loss matters least at 1.04 eV, where ε is −31 + 17i across c and 12 + 11i along c. Its lower end is set by the positive ε₁, and just beyond it ε is 11 + 11i along c. Its upper end is set by the positive ε₁, and just beyond it ε is 14 + 14i along c."]}, "run_times": {"this_property": ["r²SCAN single point with independent-particle optics (8 atoms, 384 k-points, 192-point k-mesh for the optics, 108 bands, k·p interpolation between the k-points): 72 s on 4 vCPUs (AMD EPYC)."]}}